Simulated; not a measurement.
{"formula": "Sr2MgI6", "space_group": "C2/m", "property": "one free layer's structure and bands, and the energy to peel it off the crystal", "method": {"name": "r²SCAN+rVV10, with HSE06 for the gap that is marked so", "program": "dft", "known_error": "In our tests its exfoliation energies lay within the wide scatter of measurements for three crystals and 35% under the one measurement for a fourth, the gaps of 11 monolayers were on average a fifth narrower than tunnelling spectra give on a substrate (which itself narrows them), and the ionisation energies of three dichalcogenides were within 0.15 eV of the usual values on a substrate, so that with the narrow gaps their affinities came out 0.4 to 0.6 eV too large, while wide-gap BN's ionisation energy was 1.5 eV too small. Those tests were all without HSE06."}, "notes": ["The layer's other figures leave out spin–orbit coupling.", "The shortest contact between the crystal's layers is I–I.", "The layer was relaxed with about 14 Å of vacuum between its images, keeping its symmetry, and wasn't tested for distortions or unstable vibrations. Its cell is converged to about 0.3% by its stress, with any steps made between relaxations in fixed cells.", "The space group and the ground state are the bulk crystal's, as are the sizes of the errors in the later notes, though their warnings about the method hold for the layer too.", "The remaining notes are on the crystal's structure and ground state.", "The gap of a halide in r²SCAN+rVV10 is typically 25 to 35% too narrow, by our tests.", "With spin–orbit coupling a gap in r²SCAN+rVV10 is usually too narrow, so it needn't be nearer the real one than the gap without."], "caution": "Some of these results are doubtful; see the notes after them.", "values": {"exfoliation_energy_meV_per_Å2": 9.5, "exfoliation_energy_meV_per_atom": 56, "exfoliation_energy_from_a_better_stacking_meV_per_Å2": 10.0, "layer_band_gap_eV": 4.32, "layer_gap_is_direct": true, "layer_valence_top_at": "Γ", "layer_conduction_bottom_at": "Γ", "layer_band_gap_hse06_eV": 4.7, "layer_band_gap_with_spin_orbit_eV": 4.02, "layer_ionisation_energy_eV": 7.01, "layer_electron_affinity_eV": 2.69, "layer_magnetic_order": "none", "layer_thickness_between_outermost_nuclei_Å": 3.78, "layer_strain_when_freed_percent": {"least": -0.2, "greatest": 0.1}, "layer_spacing_in_the_crystal_Å": 7.02, "shortest_contact_between_layers_Å": 4.22}, "structure": {"free_layer": {"layer_group_in_its_standard_setting": "c2/m11", "cell": {"a": 4.503, "b": 12.141, "gamma": 100.69}, "columns": ["element", "x", "y", "height_Å"], "atoms": [["Sr", 0.6633, 0.3266, -0.06], ["Sr", 0.3367, 0.6734, 0.06], ["Mg", 0.0, 0.0, 0.0], ["I", 0.2255, 0.4511, -1.89], ["I", 0.9006, 0.8013, -1.72], ["I", 0.5455, 0.091, -1.69], ["I", 0.4545, 0.909, 1.69], ["I", 0.0994, 0.1987, 1.72], ["I", 0.7745, 0.5489, 1.89]], "relaxed_in": "r²SCAN+rVV10"}, "bulk_crystal": {"cell": {"a": 16.066, "b": 4.512, "c": 10.653, "beta": 102.17}, "sites": [["Sr", "4i", 0.3298, 0, 0.6794], ["Mg", "2a", 0, 0, 0], ["I", "4i", 0.0211, 0, 0.279], ["I", "4i", 0.319, 0, 0.3681], ["I", "4i", 0.3731, 0, 0.9913]], "relaxed_in": "r²SCAN+rVV10", "starting_structure": "a calculated one from the Alexandria database"}}, "ground_state": {"method": "r²SCAN+rVV10", "program": "dft", "energy_above_hull_meV_per_atom": 38, "magnetic_order": "none"}, "notes_on_the_results": {"notes": ["By an estimate from runs of rigid layers, the crystal would gain 0.5 meV/Å² by sliding its layers to another stacking.", "Where the edges lie is less sure than the gap, since other valleys may come close.", "In HSE06, by the DFT code, at the same positions and without spin–orbit coupling, the layer's gap is 4.70 eV, direct or nearly so. The crystal's gap in HSE06 is 4.18 eV.", "In the DFT code's r²SCAN+rVV10, the layer's gap is 4.02 eV with spin–orbit coupling and 4.32 eV without."]}, "run_times": {"this_property": ["r²SCAN+rVV10 single point, 13 runs (9 atoms): from 13 s to 19 s (both of those: 40 k-points) on 4 vCPUs (Intel Xeon), summing to 3.6 min.", "r²SCAN+rVV10 relaxation in a fixed cell, 4 runs (9 atoms, 10 k-points, cell with vacuum): from 6 s to 14 s (both of those: 5 steps) on 16 vCPUs, summing to 33 s.", "r²SCAN+rVV10 single point with band energies, 4 runs (9 atoms, 10 k-points, cell with vacuum): from 26 s (bands at 52 k-points) to 32 s (bands at 71 k-points) on 16 vCPUs (Intel Xeon), summing to 1.9 min.", "HSE06 single point with band energies (9 atoms, 5 k-points, bands at 9 k-points, cell with vacuum): 34 s on 32 vCPUs (Intel Xeon).", "HSE06 single point with band energies (9 atoms, 16 k-points, bands at 1 k-point): 12 s on 16 vCPUs (Intel Xeon).", "r²SCAN+rVV10+SOC single point with band energies, 2 runs (9 atoms, 10 k-points, cell with vacuum): 11 s (bands at 10 k-points) and 40 s (with a search for the band edges over many further k-points) on 16 vCPUs.", "Together these used 90 vCPU-minutes."]}}